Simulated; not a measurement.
{"series": "infrared bands: dissociative adsorption, as the site's atoms change (reaction: AsH₃(g) → AsH₂* + H*; crystal: Si; face: (110); cover of the other sites: H; site: two bonded surface atoms)", "what_changes": "the site's atoms", "about": "These values are gathered from the members' own records, and the series may have further members that aren't given here. A pair of members is compared in the methods that have both. The methods disagree on it if two put it in opposite orders, each by more than any stated margin, and it's otherwise too close to tell if one is within that margin. Signs are counted likewise. A percentage is null where the mean size is within the margin. Agreement between methods doesn't show that they're right.", "quantities": [{"quantity": "the harmonic wavenumber of the mean M–H stretch of MH₂, after the step, in cm⁻¹", "methods_and_checks": ["Plane-wave PAW DFT on slabs in VASP 6.6.1, with each method's force constants at its own minimum, for the atoms around the named group alone. In the quantity's name, M stands for an added group's central atom, A for one of the face's own atoms other than C, N, O or a chalcogen, and Hal for a halogen. A mean is over r²SCAN+rVV10's modes of that motion, by our code's assignment, whatever their phase or intensity, so neither it nor a highest mode need be where a member's band peaks. The other methods' modes are matched to those. Anharmonicity, which these values lack, lowers a stretch of H by about 4%, or more if it's hydrogen-bonded. Against 31 measured bands of groups on semiconductors, r²SCAN+rVV10's wavenumbers (with anharmonicity for stretches of H, and otherwise harmonic) are a median 0.6% off, or 12 cm⁻¹, with 12 too high. 30 are within 6%, and the worst is 7% off. Of 23 differences of 20 cm⁻¹ or more between like bands, 23 have the right sign, and their median error is 30%. That passed our marks, which were a median of 2.5%, nine in ten within 6%, four signs in five, and differences to 50%."], "members": [{"member": "at two bonded surface atoms (bare Ge and bare Ge)", "note": "Here it's the mean As–H stretch of AsH₂ on Ge.", "r²SCAN+rVV10": 2186.0, "rev-vdW-DF2": 2104.0, "PBEsol": 2107.0}, {"member": "at two bonded surface atoms (bare Si and bare Si)", "note": "Here it's the mean As–H stretch of AsH₂ on Si.", "r²SCAN+rVV10": 2187.0, "rev-vdW-DF2": 2104.0, "PBEsol": 2106.0}], "agreement": {"margin": 10.0, "all methods": {"on_each_member's_sign": {"agree": 2, "disagree": 0}, "on_each_pair's_order": {"agree": 0, "disagree": 0, "too_close_to_tell": 1}}, "rev-vdW-DF2 against r²SCAN+rVV10": {"on_each_member's_sign": {"agree": 2, "disagree": 0}, "on_each_pair's_order": {"agree": 0, "disagree": 0, "too_close_to_tell": 1}, "mean_difference": -82.5, "mean_absolute_difference_as_percent_of_the_mean_size": 3.8, "mean_absolute_difference_in_changes_between_members_as_percent_of_their_mean_size": null}, "PBEsol against r²SCAN+rVV10": {"on_each_member's_sign": {"agree": 2, "disagree": 0}, "on_each_pair's_order": {"agree": 0, "disagree": 0, "too_close_to_tell": 1}, "mean_difference": -80.0, "mean_absolute_difference_as_percent_of_the_mean_size": 3.7, "mean_absolute_difference_in_changes_between_members_as_percent_of_their_mean_size": null}}}, {"quantity": "the harmonic wavenumber of the mean scissor of MH₂, after the step, in cm⁻¹", "methods_and_checks": ["Plane-wave PAW DFT on slabs in VASP 6.6.1, with each method's force constants at its own minimum, for the atoms around the named group alone. In the quantity's name, M stands for an added group's central atom, A for one of the face's own atoms other than C, N, O or a chalcogen, and Hal for a halogen. A mean is over r²SCAN+rVV10's modes of that motion, by our code's assignment, whatever their phase or intensity, so neither it nor a highest mode need be where a member's band peaks. The other methods' modes are matched to those. Anharmonicity, which these values lack, lowers a stretch of H by about 4%, or more if it's hydrogen-bonded. Against 31 measured bands of groups on semiconductors, r²SCAN+rVV10's wavenumbers (with anharmonicity for stretches of H, and otherwise harmonic) are a median 0.6% off, or 12 cm⁻¹, with 12 too high. 30 are within 6%, and the worst is 7% off. Of 23 differences of 20 cm⁻¹ or more between like bands, 23 have the right sign, and their median error is 30%. That passed our marks, which were a median of 2.5%, nine in ten within 6%, four signs in five, and differences to 50%."], "members": [{"member": "at two bonded surface atoms (bare Ge and bare Ge)", "note": "Here it's the mean scissor of AsH₂ on Ge.", "r²SCAN+rVV10": 978.0, "rev-vdW-DF2": 948.0, "PBEsol": 923.0}, {"member": "at two bonded surface atoms (bare Si and bare Si)", "note": "Here it's the mean scissor of AsH₂ on Si.", "r²SCAN+rVV10": 972.0, "rev-vdW-DF2": 941.0, "PBEsol": 917.0}], "agreement": {"margin": 10.0, "all methods": {"on_each_member's_sign": {"agree": 2, "disagree": 0}, "on_each_pair's_order": {"agree": 0, "disagree": 0, "too_close_to_tell": 1}}, "rev-vdW-DF2 against r²SCAN+rVV10": {"on_each_member's_sign": {"agree": 2, "disagree": 0}, "on_each_pair's_order": {"agree": 0, "disagree": 0, "too_close_to_tell": 1}, "mean_difference": -30.5, "mean_absolute_difference_as_percent_of_the_mean_size": 3.1, "mean_absolute_difference_in_changes_between_members_as_percent_of_their_mean_size": null}, "PBEsol against r²SCAN+rVV10": {"on_each_member's_sign": {"agree": 2, "disagree": 0}, "on_each_pair's_order": {"agree": 0, "disagree": 0, "too_close_to_tell": 1}, "mean_difference": -55.0, "mean_absolute_difference_as_percent_of_the_mean_size": 5.6, "mean_absolute_difference_in_changes_between_members_as_percent_of_their_mean_size": null}}}]}